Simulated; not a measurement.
{"formula": "Ti2TaZn", "space_group": "P4/mmm", "property": "Bader charges", "method": {"name": "r²SCAN, with Bader's analysis of the density", "program": "our DFT code", "known_error": "In our tests on over 100 crystals, our DFT code's and VASP's mean charges of an element differed by 0.01 e in the median, and by about 0.3 e at most, in perchlorates, where our DFT code's match a calculation with all the electrons."}, "notes": ["A Bader charge is not an oxidation state: in a salt it's usually smaller, and in an alloy it also counts how the atoms share the space.", "Our own script averages the atoms' charges, and gives any maximum of the density on a bond between two like atoms of a non-metal or metalloid to those atoms.", "Electrons between the atoms, as in an electride, count as an atom's unless the density has a maximum there.", "The values leave out spin–orbit coupling.", "The remaining notes are on the crystal's structure and ground state.", "r²SCAN can give a metal moments that are too large, or that the real one lacks, and can choose the wrong order."], "caution": "The crystal's structure or ground state is in some doubt; see the notes after the results.", "values": {"mean_charges_e": {"Ti": 0.91, "Ta": -0.79, "Zn": -1.02}, "mean_basin_volumes_Å3": {"Ti": 12.5, "Ta": 22.7, "Zn": 18.9}}, "structure": {"cell": {"a": 2.786, "c": 8.583}, "sites": [["Ti", "2g", 0, 0, 0.2673], ["Ta", "1c", 0.5, 0.5, 0], ["Zn", "1d", 0.5, 0.5, 0.5]], "relaxed_in": "r²SCAN", "starting_structure": "a calculated one from the Alexandria database"}, "ground_state": {"method": "r²SCAN", "program": "our DFT code", "energy_above_hull_meV_per_atom": 58, "magnetic_order": "ferromagnetic", "kind_of_order_is_decided_in_this_method": false}, "notes_on_the_results": {"notes": ["The remaining notes are on the crystal's structure and ground state.", "The crystal's relaxation began in space group C2/m with 4 atoms in the primitive cell, and ended within 0.03 Å of the higher symmetry of space group P4/mmm.", "The magnetic order is undecided, since the lowest states are too close to rank with confidence."]}, "run_times": {"this_property": ["Our DFT code, r²SCAN single point with Bader charges (4 atoms, 3,200 k-points, spin-polarised): 20 s on 16 vCPUs (AMD EPYC)."]}}